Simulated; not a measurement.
{"formula": "TlSrSeI", "space_group": "R3m", "property": "effective masses", "method": {"name": "r²SCAN+rVV10 without spin–orbit coupling or phonons, as the bare bands' conductivity masses, averaged over each edge's carriers at 300 K", "program": "The DFT code and BoltzTraP2 26.3.1", "known_error": "Without spin–orbit coupling, masses in compounds of Tl, Pb, Bi, Po or At can be far off, and in our tests on two lead chalcogenides were about four times the measured ones or more."}, "notes": ["A carrier's mass is the harmonic mean over directions.", "The distance to the next band is the least at one k-point, among the states within 0.1 eV of the edge.", "Spin–orbit coupling on its heavy atoms can change the masses markedly.", "Coordinates of k are in the reciprocal axes of the conventional cell.", "The remaining notes are on the crystal's structure and ground state.", "Without spin–orbit coupling, the gap in r²SCAN+rVV10 of a halide of Tl or Pb is typically about 10% too narrow.", "With spin–orbit coupling a gap in r²SCAN+rVV10 is usually too narrow, so it needn't be nearer the real one than the gap without."], "caution": "Some of these results are doubtful; see the notes after them.", "values": {"electron_mass_mₑ": 1.8, "electron_masses_by_direction_mₑ": {"in the ab plane": 1.4, "along c": 3.1}, "electron_density_of_states_mass_mₑ": 4.2, "effective_density_of_conduction_states_at_300_K_per_cm3": 2.1e+20, "conduction_bottom_at": "zone-boundary point k = (0.5, 0, 0.5)", "distance_to_the_next_conduction_band_eV": 0.59, "hole_mass_mₑ": 0.7, "hole_masses_by_direction_mₑ": {"in the ab plane": 1.1, "along c": 0.42}, "hole_density_of_states_mass_mₑ": 0.74, "effective_density_of_valence_states_at_300_K_per_cm3": 1.6e+19, "valence_top_at": "zone-boundary point k = (0, 0, 1.5)", "distance_to_the_next_valence_band_eV": 0.63}, "structure": {"cell": {"a": 4.498, "c": 24.977}, "sites": [["Tl", "3a", 0, 0, 0], ["Sr", "3a", 0, 0, 0.1963], ["Se", "3a", 0, 0, 0.5935], ["I", "3a", 0, 0, 0.7792]], "relaxed_in": "r²SCAN+rVV10", "starting_structure": "a calculated one from the Alexandria database"}, "ground_state": {"method": "r²SCAN+rVV10", "program": "dft", "energy_above_hull_meV_per_atom": 66, "magnetic_order": "none"}, "notes_on_the_results": {"notes": ["HSE06 puts the conduction bottom at zone-boundary point k = (0, 0, 1.5), so the electrons' masses may differ from these."]}, "run_times": {"this_property": ["r²SCAN+rVV10 single point with band energies, 3 runs (4 atoms, 64 k-points): from 5 s (bands at 27 k-points) to 15 s (bands at 256 k-points) on 4 vCPUs, summing to 27 s.", "r²SCAN+rVV10 single point with band energies, 3 runs (4 atoms, 64 k-points): from 6 s to 10 s (both of those: bands at 320 k-points) on 16 vCPUs (Intel Xeon), summing to 24 s.", "BoltzTraP2, band interpolation and Boltzmann transport (4 atoms, 2 bands, 579 irreducible k-points): 21 s on 4 vCPUs (Intel Xeon).", "Together these used 9.6 vCPU-minutes."]}}